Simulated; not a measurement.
{"formula": "TiSn2O4", "space_group": "P4_2/mbc", "property": "point defect", "of": {"defect": "Nb on Ti's site"}, "method": {"name": "r²SCAN supercell at one k-point, searched from several starting structures in PBEsol, relaxed in VASP, given its energies by single points in our DFT code, corrected for its size, and set against HSE06's band edges", "program": "VASP 6.6.1 for the supercells' structures, with our DFT code for their energies, our DFT code for the band edges and the permittivity, and pydefect 0.10.1 for the correction", "known_error": "Twenty donors' levels were 0.15 eV from measured ones on average, but the seven deeper than 0.1 eV were 0.4 off and the worst 1.4; formation energies were 0.5 eV off for Schottky and Frenkel pairs, nearly all in halides, and a like calculation of neutral oxygen vacancies was 0.8 eV off. All those tests but the oxygen vacancies' had VASP's energies for the supercells, and not our DFT code's. The cells weren't relaxed again in our DFT code, which would usually change the energies only slightly. A capture's relaxation and emission peak are more sensitive to that."}, "notes": ["Charges from +1 to −1 were calculated, in a supercell of 56 atoms whose images lie 10.4 Å apart. There, at one mean-value k-point, away from Γ, VASP relaxed eight defect structures with PBEsol, and then, with r²SCAN, the best at each charge that the defect held. A relaxation stops, often at its first step in the second functional, once it is predicted to gain under 4 meV more in the first or 8 meV in the second, and that gain is counted. One that runs out of steps may have up to 50 meV left. The size correction (after Kumagai and Oba) uses a static permittivity of 22 to over 200 by axis.", "Where Nb has a partly filled d or f shell, its levels are less sure, since r²SCAN misplaces such a shell.", "The remaining notes are on the crystal's structure and ground state.", "The gap in r²SCAN is typically 20 to 30% too narrow, by our tests."], "values": {"host_band_gap_eV": 1.96, "stable_charges": [1, 0, -1], "transition_levels": [{"charges": "+1/0", "above_valence_band_eV": 1.5, "below_conduction_band_eV": 0.45}, {"charges": "0/-1", "above_valence_band_eV": 1.72, "below_conduction_band_eV": 0.24}], "formation_energy_with_fermi_level_at_valence_band_top_eV": {"+1": -0.8, "0": 0.7, "-1": 2.42}, "formation_energy_with_fermi_level_in_mid_gap_eV": 0.18, "growth_for_these_energies": {"favours_the_defect": "most", "chemical_potentials_from_elements_at_0_K_eV": {"Nb": -3.23, "Ti": -4.37}, "in_equilibrium_with": ["the phases into which the crystal would decompose, in its place", "elemental Sn", "solid SnO₂ from the Materials Project", "solid SnNb₂O₆ from the Materials Project"]}, "unpaired_electrons": {"+1": 0, "0": 1, "-1": 0}, "capture_of_a_carrier": {"charge_before": 0, "captures": "hole", "zero_phonon_line_eV": 1.5, "relaxation_energy_eV": 0.76, "mean_phonon_energy_meV": 68, "huang_rhys_factor": 11.2, "classical_barrier_to_nonradiative_capture_eV": 0.19, "emission_peak_if_radiative_eV": 0.75, "emission_width_at_300_K_eV": 0.57}}, "structure": {"cell": {"a": 8.535, "c": 5.922}, "sites": [["Ti", "4d", 0, 0.5, 0.25], ["Sn", "8h", 0.148, 0.1633, 0], ["O", "8g", 0.3366, 0.8366, 0.25], ["O", "8h", 0.0979, 0.6191, 0]], "relaxed_in": "r²SCAN", "starting_structure": "a calculated one from the Materials Project"}, "ground_state": {"method": "r²SCAN", "program": "our DFT code", "energy_above_hull_meV_per_atom": 23, "magnetic_order": "none"}, "notes_on_the_results": {"notes": ["Aligned by the mean electrostatic potential, HSE06's valence-band top lies 0.26 eV below r²SCAN's, and its conduction-band bottom 0.51 eV above r²SCAN's, whose gap is 1.19 eV with the supercell's settings. These values leave out spin–orbit coupling, which hardly changes the ground state's gap. Unless it is said below, a deep level stays put while those edges move, so its depth changes by that edge's shift.", "The formation energies and levels are from single points in our DFT code with r²SCAN, at the same k-point, on the structures that VASP relaxed: the perfect cell's and the defect's at charges of +1, 0 and −1, and also as the trapped electron distorts it. The elements' energies are our DFT code's too, as the chemical potentials are. The structures, the spins, the orbitals that decide which states count and the relaxation that follows a capture are VASP's. So are r²SCAN's own gap and band edges above, and the energy by which the perfect crystal traps a carrier, which therefore compares only roughly with the energies here.", "At a charge of +1, it has 6 O at 2.01 Å, where Ti had 6 O at 1.98 Å. At a charge of 0, with one unpaired electron and 56% of the atoms' spin on one Nb, it has 6 O at 2.02 to 2.09 Å, where Ti had 6 O at 1.98 Å. At a charge of −1, it has 6 O at 2.02 to 2.14 Å, where Ti had 6 O at 1.98 Å.", "These energies put the crystal 23 meV per atom above its competing phases of other formulas, which is within the functional's error, so it is taken as level with them, which narrows the chemical potentials' range or fixes them.", "At a charge of 0 the defect can capture a hole from the valence-band top, which frees 1.50 eV. The atoms then move, by 1.8 amu^½ Å in mass-weighted distance, and give 0.76 eV to phonons, so the emission peaks at 0.75 eV. Of that relaxation, 0.29 eV is the correction for the cell's size, mostly for the ions' polarisation beyond it. The motion and its forces are only those within the cell. By the forces that set off that motion, the phonons' mean energy is 68 meV, and so the Huang–Rhys factor is 11. That makes the band 0.53 eV wide at half its height in the cold, and 0.57 eV at 300 K. The two states' parabolas cross 0.19 eV up, which is the classical barrier to capture without light. Any error in HSE06's gap passes into these energies. Stiff modes rule the phonons' mean energy, so the Huang–Rhys factor is a lower bound. In our tests in GaN, this method's emission peaks were 0.15 to 0.9 eV too low.", "O₂ is taken as no richer than at 1000 K and 1 bar, and all else is at 0 K. With the Fermi level less than 0.80 eV above the valence-band top its energy is below zero, so it would form until it had pushed the Fermi level back.", "The level (0/−1) lies inside r²SCAN's own conduction band, and would leave the gap if it moved with that edge to HSE06's. By this method, the last electron at a charge of −1 is bound hardly more deeply, if at all, than one that traps itself in the perfect crystal, which gains 0.31 eV with its self-interaction avoided. So it may belong or pass to the host, and that charge may not be stable. The charge 0 is stable by only 0.11 eV, which is within this method's error, so it may not be stable at all. Only the nearest neighbours are listed, so longer bonds may be left out."]}, "run_times": {"this_property": ["Our DFT code, r²SCAN single point, 6 runs: from 16 s (28 atoms, 24 k-points) to 91 s (56 atoms, 1 k-point, charged cell) on 4 vCPUs (Intel Xeon), summing to 3.8 min.", "Our DFT code, HSE06 single point with band energies (28 atoms, 54 k-points, bands at 1 k-point): 4.2 min on 16 vCPUs (AMD EPYC).", "Our DFT code, r²SCAN single point with band energies, 2 runs (28 atoms, 54 k-points): 20 s (bands at 4 k-points) and 40 s (bands at 12 k-points) on 4 vCPUs.", "Our DFT code, r²SCAN DFPT Γ-point phonons, permittivity and Born charges with their ground state (28 atoms, 54 k-points, further k-points of its own for the field's response): 3.7 min on 16 vCPUs (AMD EPYC).", "Our DFT code, r²SCAN DFPT Γ-point phonons with their ground state (28 atoms, 192 k-points): 12 min on 16 vCPUs (Intel Xeon).", "pydefect, finite-size charge corrections, 15 runs: 2 to 5 s each on 4 vCPUs (AMD EPYC), summing to 38 s.", "Its runs, timed or not, include those on the perfect crystal, and any on an element, but not those behind its hull of competing phases."]}}